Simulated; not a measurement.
{"formula": "MnGa4", "space_group": "Im-3m", "property": "dilute substitutional solute", "of": {"solute": "Al"}, "method": {"name": "r²SCAN supercell, relaxed in a fixed cell and corrected for its strain", "program": "dft", "known_error": "In pure non-magnetic metals, plain r²SCAN missed 22 measured heats of solution by 0.13 eV on average and up to 0.5, 32 changes of volume by 0.6 Å³ and up to 3.8, with transition metals' the worst, and 18 bindings with a vacancy by 0.07 eV and up to 0.2, and all three heats at saturation were 0.3 to 0.7 eV too high; no compound was checked; no magnet was checked in this functional."}, "notes": ["One atom of Al took the place of one of Ga or Mn in an antiferromagnetic supercell of 60 atoms that repeats every 9.6 Å, and the atoms were relaxed in the fixed cell. Each of two unlike sites was calculated.", "The remaining notes are on the crystal's structure and ground state.", "r²SCAN can give a metal moments that are too large, or that the real one lacks, and can choose the wrong order."], "structure": {"cell": {"a": 5.569}, "sites": [["Mn", "2a", 0, 0, 0], ["Ga", "8c", 0.25, 0.25, 0.25]], "relaxed_in": "r²SCAN", "starting_structure": "a calculated one from the Materials Project"}, "values": {"replaces": "Ga", "heat_of_solution_from_its_element_eV": 0.04, "chemical_potential_of_the_replaced_atom_for_that_heat_from_its_element_eV": -0.08, "heat_of_solution_at_saturation_eV": 0.18, "change_of_volume_Å3_per_solute_atom": 0.5}, "ground_state": {"method": "r²SCAN", "program": "dft", "energy_above_hull_meV_per_atom": 0, "magnetic_order": "antiferromagnetic"}, "notes_on_the_results": {"notes": ["Its heat of solution on Ga is 0.04 eV, counted from fcc Al (space group Fm-3m). That is for the growth of the host that favours the solute most, with a chemical potential, counted from the element at 0 K, of −0.08 eV for Ga, in equilibrium with solid MnGa from the Materials Project. The heat would be 2.16 eV on Mn, in the growth that favours each. So those differences needn't be site preferences. The Al prefers the site of Ga to that of Mn by 2.43 eV where the host is grown poorest in Ga, and the site of Ga to that of Mn by 2.05 eV where it is poorest in Mn. At saturation the heat on Ga is 0.18 eV, with chemical potentials, counted from the elements at 0 K, of −0.07 eV for Al and 0.00 eV for Ga, in equilibrium with elemental Ga and solid Mn₃Al₁₀ from the Materials Project. The higher the heat at saturation, the less dissolves.", "With the Al on Ga, relaxing moves the nearest atoms: 2 Mn by 0.01 Å outwards; 6 Ga by under 0.01 Å. The Al stays on the site, and as nearest neighbours has 2 Mn at 2.42 Å and 6 Ga at 2.78 Å. By the cell's stress and the host's bulk modulus, each atom of Al would swell the crystal by 0.5 Å³, or 3% of a mean atom's volume. The Al has next to no moment.", "On Mn the Al would change the volume by +13.5 Å³, and has 8 Ga at 2.46 Å.", "No site between the atoms was calculated. Each cell was relaxed again after the Al had been pushed 0.3 Å off its place, so that no symmetry could hold it. That gained no more than 0.02 eV. A lower form may still have been missed. Zero-point motion and the entropy of vibrations are left out."]}, "run_times": {"this_property": ["Choice of a supercell: 3 s on 16 vCPUs (AMD EPYC).", "r²SCAN single point (10 atoms, 864 k-points, spin-polarised): 11 min on 4 vCPUs (Intel Xeon Platinum 8124M).", "r²SCAN single point, 4 runs (spin-polarised): from 84 s (10 atoms, 864 k-points) to 13 min (60 atoms, 144 k-points) on 16 vCPUs (AMD EPYC), summing to 21 min.", "r²SCAN relaxation in a fixed cell, 6 runs (60 atoms, 18 k-points, spin-polarised): from 64 s (4 steps) to 3.2 min (5 steps) on 16 vCPUs (AMD EPYC), summing to 13 min.", "Together these used 9.7 vCPU-hours.", "Its runs, timed or not, include those on the perfect crystal, but not any shared ones behind its elements' energies and its competing phases."]}}